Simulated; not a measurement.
{"formula": "Rb2TcI5Br", "space_group": "I4mm", "property": "refractive index and optical absorption", "method": {"name": "r²SCAN+rVV10 by independent particles, moved to HSE06's gap, without excitons, local fields, phonons or spin–orbit coupling", "program": "dft", "known_error": "We have no test on magnets, and in our tests on 54 other crystals with direct gaps over 1.2 eV, it missed the refractive index measured below the gap by 3% on average."}, "notes": ["In a magnet one shift for all transitions is crude, and those within an ion's own shell, which colour many such crystals, are missing. Its magnetic order, with its orbitals, has less symmetry than the given structure, and so adds to any difference between polarisations. Domains, or warmth, would average that part out. If p, d or f levels of I form a band edge, spin–orbit coupling mixes them, which can brighten a weak or forbidden transition, though not one that parity forbids, and can shrink the spread between polarisations.", "Spin–orbit coupling, which is left out, may change the gap and this spectrum.", "The onsets share the error of HSE06's gap. In our one test on a magnet of a 4d or 5d metal HSE06's gap was about 2 eV wider than the measured one, and in 44 magnetic insulators of 3d metals it missed by 0.7 eV on average.", "The remaining notes are on the crystal's structure and ground state.", "Without a U, the gap in r²SCAN+rVV10 of a compound with moments on an open d shell can be several times too narrow.", "With spin–orbit coupling a gap in r²SCAN+rVV10 is usually too narrow, so it needn't be nearer the real one than the gap without.", "r²SCAN+rVV10 can choose the wrong magnetic order, or give one to a crystal that really has none."], "caution": "Some of these results are doubtful; see the notes after them.", "structure": {"cell": {"a": 7.937, "c": 10.959}, "sites": [["Rb", "4b", 0, 0.5, 0], ["Tc", "2a", 0, 0, 0.2473], ["I", "2a", 0, 0, 0.495], ["I", "8c", 0.2441, 0.2441, 0.2496], ["Br", "2a", 0, 0, 0.0162]], "relaxed_in": "r²SCAN+rVV10", "starting_structure": "a calculated one from the Alexandria database"}, "values": {"refractive_index_at_long_wavelengths": 2.28, "electronic_permittivity": 5.21, "refractive_index_at_589_nm": 2.84, "refractive_index_at_589_nm_by_polarisation": {"across c": 2.9, "along c": 2.71}, "birefringence_at_long_wavelengths": 0.073, "birefringence_at_589_nm": 0.196, "abbe_number": null, "onset_of_direct_absorption_at_1_per_μm_eV": 2.04, "onset_above_band_gap_eV": 0.25, "onset_of_direct_absorption_at_10_per_μm_eV": 2.31, "direct_absorption_at_589_nm_per_μm": 1.7, "efficiency_of_an_ideal_solar_cell_0.5_μm_thick_by_direct_absorption_percent": 22.2}, "ground_state": {"method": "r²SCAN+rVV10", "program": "dft", "energy_above_hull_meV_per_atom": 6, "magnetic_order": "antiferromagnetic"}, "notes_on_the_results": {"notes": ["Every transition is moved up by 0.70 eV, which makes the least direct gap 1.79 eV, as in HSE06. That is also its band gap.", "The transition across r²SCAN+rVV10's least direct gap is forbidden or nearly so: its Kane energy 2|p|²/m is under 0.01 eV. The first transition at that point whose mean Kane energy is 1 eV or more lies 1.24 eV higher.", "Some polarisation reaches 1 per μm at 1.82 eV, and at 2.12 eV all of them do, a spread of 0.30 eV. By axis, it is first reached at 2.09 eV across c and 1.82 eV along c.", "Up to 9 eV, the mean ε₂, smoothed by 0.1 eV, has 6 peaks, of which the lowest in energy and the most prominent are 5.3 at 2.5 eV, 3.5 at 5.1 eV, 2.2 at 5.8 eV and 6.3 at 8.1 eV.", "Light of 589 nm lies above the direct gap, so the index there is the real part of a complex one, which we haven't tested and which can change fast with the wavelength. The mean index doesn't rise from 656 nm to 486, where it is 2.62 and 2.45, so it has no Abbe number.", "Sunlight (AM1.5G) offers 20.0 mA/cm² above the band gap of 1.79 eV, of which a film 500 nm thick on a mirror, with no reflection at its front, absorbs 16.3. With only the radiative loss of a perfect absorber with that gap, a film's efficiency would be 22.2%.", "The order of its spins splits polarisations that the given structure makes alike, so the spread of the onsets is unsure, and the birefringence may owe something to that order."]}, "run_times": {"this_property": ["HSE06 single point with band energies (18 atoms, 16 k-points, bands at 4 k-points, spin-polarised): 1.9 min on 32 vCPUs (Intel Xeon).", "r²SCAN+rVV10 single point with independent-particle optics (18 atoms, 64 k-points, 251 bands, k·p interpolation between the k-points, spin-polarised): 4.1 min on 16 vCPUs (Intel Xeon).", "r²SCAN+rVV10 single point with independent-particle optics (18 atoms, 64 k-points, 1 k-point for the optics, 42 empty bands, spin-polarised): 83 s on 16 vCPUs (Intel Xeon).", "Together these used 2.5 vCPU-hours."]}}